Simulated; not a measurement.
{"formula": "AgInTeS", "space_group": "I2_12_12_1", "property": "surface energy and band edges", "of": {"face": "(1 1 0)", "terminations": ["S, with AgIn at 0.11 Å beneath it as cut", "Te, with AgIn at 0.10 Å beneath it as cut"]}, "method": {"name": "r²SCAN+rVV10 on a slab, with HSE06 for the band edges that are marked so", "program": "dft", "known_error": "In our tests on ten faces, ionisation energies were on average 0.4 eV off in HSE06 and 0.8 in r²SCAN, and up to 1.1 and 1.7 too low (MgO), and seven faces' affinities 0.3 and 0.4 eV off on average, and up to 0.9 and 1.2; the surface energy is untested."}, "notes": ["The band edges are the crystal's own, and leave out the face's states in the gap, which either side may hold.", "The cut breaks 1.9 Ag–S (2.55 Å), 1.9 Ag–Te (2.81 Å), 1.9 In–S (2.51 Å) and 1.9 In–Te (2.76 Å) bonds per nm², for the two new faces together.", "The slab's two sides differ, so its energy and stress are their means, and any pair of numbers is in the order of the terminations.", "The slab is bare and stoichiometric. A learned potential (PET-OMat) chose its cut and starting positions, from which r²SCAN+rVV10 relaxed it, with its middle held. A reconstruction may have been missed.", "The remaining notes are on the crystal's structure and ground state.", "r²SCAN+rVV10 puts Cu's and Ag's filled d levels too high, so such a compound's gap is typically 0.6 to 1.1 eV too narrow, and can close.", "With spin–orbit coupling a gap in r²SCAN+rVV10 is usually too narrow, so it needn't be nearer the real one than the gap without."], "caution": "Some of these results are doubtful; see the notes after them.", "values": {"mean_surface_energy_J_per_m2": 0.44, "ionisation_energy_eV": [5.65, 5.56], "electron_affinity_eV": [4.94, 4.85], "ionisation_energy_hse06_eV": [5.94, 5.86], "electron_affinity_hse06_eV": [4.74, 4.66], "filled_surface_states_above_valence_top_eV": 0.23, "mean_tensile_surface_stress_averaged_over_directions_N_per_m": 0.4, "outer_atoms_move_out_from_slab_middle_A": [{"S": 0.17}, {"Te": 0.05}]}, "structure": {"cell": {"a": 6.017, "b": 6.318, "c": 11.949}, "sites": [["Ag", "4c", 0, 0.25, 0.0927], ["In", "4c", 0, 0.25, 0.6194], ["Te", "4a", 0.7733, 0, 0.25], ["S", "4b", 0.25, 0.975, 0]], "relaxed_in": "r²SCAN+rVV10", "starting_structure": "a calculated one, made by putting other elements into a structure from the Materials Project or the Crystallography Open Database and relaxing it with the learned potential PET-OMat", "slab": {"atoms": 40, "thickness_A": 21.8, "surface_cell": {"a": 7.4, "b": 7.4, "gamma": 107.7}}}, "ground_state": {"method": "r²SCAN+rVV10", "program": "dft", "energy_above_hull_meV_per_atom": 44, "magnetic_order": "none"}, "notes_on_the_results": {"notes": ["Relaxing moves Ag atoms by up to 1.1 Å, so the values are of a face that has rearranged, and may no longer end as it was cut.", "The values leave out spin–orbit coupling, which takes the crystal's gap from 0.72 to 0.60 eV, and can move both band edges."]}, "run_times": {"this_property": ["The learned potential PET-OMat, first guess at the structure, which DFT may not use (8 atoms): 13 s on 4 vCPUs (AMD EPYC).", "The learned potential PET-OMat, screening and relaxations of candidate slabs, 3 runs (at most 128 atoms): from 72 s (1 face) to 4.5 min (14 faces) on 16 vCPUs (AMD EPYC), summing to 7.2 min.", "r²SCAN+rVV10 single point, 12 runs: from 11 s (16 atoms, 105 k-points) to 68 s (40 atoms, 16 k-points, cell with vacuum) on 16 vCPUs, summing to 7.2 min.", "r²SCAN+rVV10 single point, 3 runs (8 atoms): from 24 s (128 k-points) to 40 s (140 k-points) on 4 vCPUs (Intel Xeon), summing to 1.7 min.", "r²SCAN+rVV10 relaxation in a fixed cell, 6 runs (cell with vacuum): from 22 s (24 atoms, 9 k-points, 7 steps) to 92 s (48 atoms, 8 k-points, 9 steps) on 16 vCPUs, summing to 5.8 min.", "r²SCAN+rVV10 single point with band energies, 2 runs (bands at 20 k-points, cell with vacuum): 2.0 min (32 atoms, 20 k-points) and 2.3 min (40 atoms, 16 k-points) on 16 vCPUs (Intel Xeon).", "r²SCAN+rVV10 single point with band energies (8 atoms, 75 k-points, bands at 1 k-point): 14 s on 4 vCPUs (Intel Xeon).", "HSE06 single point with band energies (8 atoms, 75 k-points, bands at 2 k-points): 15 s on 16 vCPUs (AMD EPYC).", "HSE06 single point (8 atoms, 75 k-points): 45 s on 16 vCPUs (AMD EPYC).", "HSE06 single point, 2 runs (24 atoms, 9 k-points, cell with vacuum): 1.9 to 2.1 min each on 16 vCPUs (Intel Xeon).", "Together these used 8.0 vCPU-hours.", "These runs were for 4 cuts of its faces together."]}}